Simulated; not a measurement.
{"formula": "Cs3La2YO6", "space_group": "C2/m", "property": "spin–orbit splittings at the band edges", "method": {"name": "r²SCAN with spin–orbit coupling", "program": "dft", "known_error": "In our tests on 11 semiconductors with no atom heavier than tellurium, r²SCAN's split-off energies were typically 5% under the measured ones (in Carrier and Wei, arXiv:cond-mat/0403409), while its gaps are usually too narrow, and its spin splittings have had only one test against measurement (Sakano et al., arXiv:1205.3005)."}, "notes": ["The bands, and so the gap, were made self-consistent with spin–orbit coupling, with no atom moved.", "The crystal has an inversion, which with time reversal keeps every level twofold, so no band's spins are split.", "Coordinates of k are in the reciprocal axes of the conventional cell.", "The remaining notes are on the crystal's structure and ground state.", "The gap in r²SCAN is typically 20 to 30% too narrow, by our tests."], "structure": {"cell": {"a": 6.388, "b": 11.062, "c": 7.202, "beta": 107.16}, "sites": [["Cs", "2a", 0, 0, 0], ["Cs", "4g", 0, 0.3345, 0], ["La", "4h", 0, 0.1668, 0.5], ["Y", "2d", 0, 0.5, 0.5], ["O", "4i", 0.2381, 0, 0.6694], ["O", "8j", 0.2152, 0.3409, 0.6682]], "relaxed_in": "r²SCAN", "starting_structure": "a calculated one from the Alexandria database"}, "values": {"r²SCAN_gap_without_the_coupling_eV": 3.03, "r²SCAN_gap_with_the_coupling_eV": 3.01, "valence_top_at": "near k = (0.13, 0.02, 0.27)", "conduction_bottom_at": "zone-boundary point k = (0, 1, 0)", "valence_spin_splitting_meV": 0, "valence_spin_splitting_coefficient_α_eV_Å": 0, "conduction_spin_splitting_meV": 0, "conduction_spin_splitting_coefficient_α_eV_Å": 0}, "ground_state": {"method": "r²SCAN", "program": "dft", "energy_above_hull_meV_per_atom": 9, "magnetic_order": "none"}, "notes_on_the_results": {"notes": ["Without the coupling, neither edge is a threefold level that lies clear of the other bands, so no split-off energy is given."]}, "run_times": {"this_property": ["r²SCAN+SOC single point with band energies (12 atoms, 36 k-points, with a search for the band edges over many further k-points): 24 s on 16 vCPUs (Intel Xeon)."]}}